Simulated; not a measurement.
{"formula": "Rb3BaNi2F9", "space_group": "P-3m1", "property": "magnetic ground state among collinear orders", "method": {"name": "r²SCAN+U (U = 2.4 eV on Ni)", "program": "dft", "known_error": "On oxides and halides with a U in our tests, it told rightly whether a magnet has a net moment or is an antiferromagnet in 158 of 184, missed measured ordered moments by 0.3 μB on average, and gave an order to 10 of 11 that really have none. Its competing phases and elements may have used any of our builds. Put on one zero, their energies agreed within 0.13 meV per atom in nine of ten, but about one magnetic run in fifty ended in another state."}, "notes": ["The moments are spins alone, and a site's is that within a sphere whose radius is about 0.4 of its atom's shortest bond.", "A label such as F2 counts that element's sites, in the structure's order.", "In our tests on five chlorides and bromides, the gap in r²SCAN with a U was up to 1.5 eV too narrow. We have tested no fluoride, whose gap may be several eV too narrow."], "caution": "Some of these results are doubtful; see the notes after them.", "structure": {"cell": {"a": 5.993, "c": 8.094}, "sites": [["Rb", "1a", 0, 0, 0], ["Rb", "2d", "1/3", "2/3", 0.275], ["Ba", "1b", 0, 0, 0.5], ["Ni", "2d", "1/3", "2/3", 0.8551], ["F", "3e", 0.5, 0, 0], ["F", "6i", 0.1784, 0.8216, 0.7121]], "relaxed_in": "r²SCAN+U (U = 2.4 eV on Ni)", "starting_structure": "a calculated one from the Alexandria database"}, "values": {"magnetic_order": "antiferromagnetic", "kind_of_order_is_decided_in_this_method": true, "net_moment_μB_per_formula_unit": 0.0, "site_moments_μB": {"Ni": [1.74, -1.74], "F2": [0.03, -0.03]}, "list_of_orders": [{"order": "the ground state's order (spins opposed in all of the Ni–Ni pairs at 4.18 Å and all at 6.71 Å)", "energy_meV_per_magnetic_atom": -24}, {"order": "spins opposed in all of the Ni–Ni pairs at 4.18 Å and none at 6.71 Å", "energy_meV_per_magnetic_atom": -24}, {"order": "spins opposed in 2/3 of the Ni–Ni pairs at 4.18 Å and 1/3 at 6.71 Å", "energy_meV_per_magnetic_atom": -16.4}, {"order": "spins opposed in 2/3 of the Ni–Ni pairs at 4.18 Å and 2/3 at 6.71 Å", "energy_meV_per_magnetic_atom": -16.1}, {"order": "parallel spins", "energy_meV_per_magnetic_atom": 0}]}, "ground_state": {"method": "r²SCAN+U", "program": "dft", "energy_above_hull_meV_per_atom": 60}, "notes_on_the_results": {"notes": ["By their coarse meshes of k-points, the list's energies can be several meV off.", "Spins are opposed in all of the Ni–Ni pairs at 4.18 Å and in none at 5.99 Å. The spins form alternating (001) layers, 2.4 to 5.7 Å apart. The pairs that F bridges at over 140° are Ni–F–Ni at 4.18 Å (180°), all opposed.", "This is the lowest state found from nine collinear starts. The list's distances and energies, per Ni, are from rougher runs with fewer k-points, on the structure relaxed from parallel spins. With the full k-points, and relaxed only where that promised a gain, this state lies 24 meV per Ni below parallel spins. Relaxing this order promised next to no gain, so its structure is the one to which the parallel start relaxed. The list leaves out further states, from −8.4 up."]}}